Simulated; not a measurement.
{"what": "The passage of one O₂ molecule from the gas through graphene with no defect.", "series": ["Gases through graphene with no defect (the gas changes)", "O₂ through openings in graphene (the opening changes)", "O₂ through sheets with no defect (the sheet changes)"], "method": "Plane-wave PAW DFT in VASP 6.6.1, with Gaussian smearing of 0.05 eV, and a correction of the energy for the cell's dipole. Structures, and every value that names no other method, are from r²SCAN+rVV10 on a shifted 2×2 k-mesh, at its own lattice constant. Structures, paths and vibrations are on quicker settings (450 eV, coarser grids and softer datasets), and the values under energies are single points at 500 eV. At each minimum and top the next lower total moment was tried too. So was the next higher, if the free guest and the empty sheet have that much, if moments were opposed, or if the gap for turning a spin was under 1.2 eV. Where a low-lying state had two or more unpaired electrons on separate atoms, one start with those opposed was tried as well. The values of HSE06+D3(BJ), rev-vdW-DF2, RPBE+D3(0) are single points at those structures, from r²SCAN+rVV10's lowest spin state and any of another total within 0.4 eV, and not their own minima or saddles. D3 is added by the library dftd3, with no three-body term. Each value under energies includes the change that r²SCAN+rVV10 gave on a shifted 4×4 k-mesh. The periodic cell is neutral, with one guest, and the sheet free-standing, with no substrate or field. Spin is collinear, with no spin–orbit coupling. Energies are static, with no zero-point or thermal terms, except where they say so.", "search": "The learned potential PET-MAD-S 1.6 proposed the structures. It relaxed the gas from 36 random places and turns within the sheet, each at a fixed height and within 1.9 Å of the cell's middle, and from ten above it. From 0 of the lowest of those in which the gas and the sheet stayed whole, it pulled the gas out to both sides, which gave no whole way through. Minima were relaxed in r²SCAN+rVV10 with every atom free and the cell fixed. No way was tried on which the gas comes out in pieces or changes atoms with the sheet, and reactions weren't searched for, so a lower route or minimum may exist.", "lab_check": "This kind missed four of its five marks against measurements, in r²SCAN+rVV10, one of them only for want of two rates. The barriers out of bilayer silica's cage for Ar, Kr and Xe are 1% under, 11% over and 22% over those that we infer from release temperatures on Ru (Zhong et al., Adv. Funct. Mater. 29, 1806583), so their rise from Ar to Xe is 57% too steep. Ten wells on graphene are 19% deeper in all than values scaled from graphite's, and neon's twice as deep. Three wells' heights are within 4%. Of twelve measured limits on rates through perfect sheets, ten are met, and for two we have no rate. We found no measured barrier for a known vacancy, boundary or hole, so those are unchecked.", "known_errors": "The search can miss a lower path or minimum. Eight random cases were searched again, harder and from another seed: seven gave the same within 2 meV, and one a top 16% higher. In cells 1.8 times as large, three cases on graphene and h-BN had tops and wells within 7%. The other functionals are at the main one's lattice constant, so part of their spread is strain. In graphene and h-BN, RPBE gains about 0.8 eV for each Å by which the sheet's bonds lengthen in all, which can be most of a low barrier, and rev-vdW-DF2 a third of that. On the chalcogenides that turns the relaxations' noise into up to 0.01 eV, or all of helium's well. ", "definitions": "Energies count from the free, relaxed gas and the empty sheet, unless they say otherwise. The path runs from above the sheet to below it. A height is that of the gas's centre of mass over the sheet's middle plane, as that lies about the opening. A well is a minimum in which the gas is whole, and none of its atoms lies within 1.2 times their covalent radii's sum of one of the sheet's. A minimum that fails that test counts as bonded, but for a noble gas's. The energy that is simply called the well's is that of the lowest before the path's first hump, or where the faces are alike, of any deeper one after its last, whose mirror image would come first. One within the opening is any between the first and last humps, and can lie outside the sheet. The contacts are the shortest, and the tightest for the atoms' covalent radii, and needn't be whole shells. An element's widening is the mean move, away from the gas and within the sheet's plane, of its atom that is nearest to the gas and any up to 0.3 Å further. A tilt is the angle of the molecule's axis from the upward normal.", "empty_sheet": {"cell": "C72", "lattice_constant_A": 2.456, "faces_are_alike": true, "widest_straight_channel_radius_to_the_nuclei_A": 1.42, "buckling_A": 0.02, "cell_moment_muB": 0}, "free_gas": {"bonds_A": ["O–O 1.223"], "moment_muB": {"r²SCAN+rVV10": 2.0, "HSE06+D3(BJ)": 2.0, "rev-vdW-DF2": 2.0, "RPBE+D3(0)": 2.0}}, "outcome": "There is no barrier to give, as the learned potential found no way on which the gas came through whole and left the sheet's atoms in their places. DFT didn't test that. The search met a minimum in which the gas has broken, 0.49 eV over the free gas in r²SCAN+rVV10, which includes any change in the sheet's own form. The barrier to that wasn't calculated.", "energies": {"well_over_the_free_gas_eV": {"r²SCAN+rVV10": -0.128, "HSE06+D3(BJ)": -0.089, "rev-vdW-DF2": -0.121, "RPBE+D3(0)": -0.099}, "bonded_minimum_over_the_free_gas_eV": {"r²SCAN+rVV10": 0.49, "HSE06+D3(BJ)": 0.75, "rev-vdW-DF2": 0.23, "RPBE+D3(0)": 0.28}}, "agreement": {"well_over_the_free_gas": "The 4 functionals span 0.039 eV (30% of r²SCAN+rVV10's value), and agree on the sign."}, "well": {"height_A": 3.08, "tilt_degrees": 89, "own_bonds_A": ["O–O 1.225"], "closest_contacts_A": ["O to C 3.20", "O to C 3.23", "O to C 3.23", "O to C 3.23", "O to C 3.41", "O to C 3.46"], "bader_charge_e": -0.02, "largest_move_of_a_sheet_atom_A": 0.02, "cell_moment_muB": {"r²SCAN+rVV10": 2.0, "HSE06+D3(BJ)": 2.0, "rev-vdW-DF2": 2.0, "RPBE+D3(0)": 2.0}}, "bonded_minimum": {"height_A": 0.0, "tilt_degrees": 1, "own_bonds_A": ["O–O 3.601"], "closest_contacts_A": ["O to C 1.23", "O to C 1.23"], "bader_charge_e": -2.24, "largest_move_of_a_sheet_atom_A": 0.92, "sheet_bonds_opened": ["C–C from 1.42 to 2.47 Å"], "cell_moment_muB": 0}, "structures": {"about": "Cartesian positions in Å, from r²SCAN+rVV10, of the guest and then of 24 of the sheet's atoms about its way.", "cell": [[14.737, 0.0, 0.0], [-7.368, 12.762, 0.0], [0.0, 0.0, 14.0]], "empty": ["C 0.00 1.42 0.00", "C 1.23 0.71 0.01", "C -1.23 3.55 0.00", "C 0.00 2.84 0.00", "C -1.23 4.96 -0.01", "C 1.23 -0.71 0.01", "C 2.46 -1.42 0.01", "C 2.46 1.42 0.01", "C 3.68 0.71 0.01", "C 1.23 3.55 0.00", "C 2.46 2.84 0.01", "C 3.68 -0.71 0.01", "C -3.68 0.71 0.00", "C -2.46 -2.84 0.00", "C -1.23 -3.55 0.00", "C -3.68 -0.71 0.00", "C -2.46 -1.42 0.00", "C -2.46 1.42 0.00", "C -1.23 0.71 0.00", "C -3.68 3.55 -0.01", "C -2.46 2.84 -0.01", "C 0.00 -2.84 0.01", "C -1.23 -0.71 0.00", "C 0.00 -1.42 0.01"], "well": ["O -0.98 1.57 3.06", "O -1.54 2.66 3.08", "C 0.00 1.42 -0.01", "C 1.23 0.71 -0.01", "C -1.23 3.54 -0.01", "C 0.00 2.84 -0.01", "C -1.23 4.96 -0.01", "C 1.23 -0.71 0.00", "C 2.46 -1.42 0.00", "C 2.46 1.42 0.00", "C 3.68 0.71 0.00", "C 1.23 3.55 -0.01", "C 2.46 2.84 0.00", "C 3.68 -0.71 0.00", "C -3.68 0.71 -0.01", "C -2.46 -2.84 0.00", "C -1.23 -3.55 0.00", "C -3.68 -0.71 0.00", "C -2.46 -1.42 0.00", "C -2.46 1.42 -0.01", "C -1.23 0.71 -0.01", "C -3.68 3.54 -0.01", "C -2.46 2.84 -0.01", "C 0.00 -2.84 0.00", "C -1.23 -0.71 -0.01", "C 0.00 -1.42 0.00"], "bonded_minimum": ["O 0.63 1.05 -1.80", "O 0.60 1.07 1.80", "C -0.12 1.49 0.89", "C 1.35 0.64 -0.90", "C -1.23 3.56 0.28", "C -0.01 2.88 0.38", "C -1.23 4.97 0.13", "C 1.24 -0.75 -0.38", "C 2.46 -1.44 -0.28", "C 2.50 1.43 -0.38", "C 3.70 0.71 -0.28", "C 1.21 3.53 0.11", "C 2.45 2.81 -0.11", "C 3.70 -0.72 -0.30", "C -3.69 0.71 0.13", "C -2.45 -2.83 -0.01", "C -1.22 -3.54 0.01", "C -3.68 -0.70 0.07", "C -2.45 -1.40 0.04", "C -2.47 1.41 0.28", "C -1.27 0.70 0.38", "C -3.68 3.54 0.18", "C -2.47 2.84 0.29", "C 0.01 -2.82 -0.05", "C -1.22 -0.68 0.11", "C 0.02 -1.40 -0.11"]}, "run_times": ["r²SCAN+rVV10 relaxations of the perfect sheet's unit in VASP, at eight lattice constants (2 atoms): 292 s on 8 vCPUs (AMD EPYC).", "r²SCAN+rVV10 relaxation in VASP, with any trials of other spin states, 3 runs (72 to 74 atoms): 331 to 5,672 s each on 16 vCPUs (AMD EPYC, Intel Xeon).", "r²SCAN+rVV10 relaxation in VASP, with any trials of other spin states (2 atoms): 500 s on 8 vCPUs (AMD EPYC).", "a search for resting places and paths, by the learned potential PET-MAD-S 1.6 (74 atoms): 231 s on 8 vCPUs (Intel Xeon).", "single points in VASP, with any trials of other spin states, by r²SCAN+rVV10, rev-vdW-DF2, RPBE+D3(0), 3 runs (72 to 74 atoms): 2,871 to 6,168 s each on 16 vCPUs (AMD EPYC, Intel Xeon).", "single points in VASP, with any trials of other spin states, by r²SCAN+rVV10, HSE06+D3(BJ), 3 runs (72 to 74 atoms): 2,359 to 8,142 s each on 32 vCPUs (AMD EPYC).", "the guest's vibrations by finite differences, in r²SCAN+rVV10, in VASP (2 atoms): 1,235 s on 8 vCPUs (AMD EPYC).", "single points in VASP, with any trials of other spin states, by r²SCAN+rVV10, rev-vdW-DF2, RPBE+D3(0) (2 atoms): 596 s on 8 vCPUs (AMD EPYC).", "single points in VASP, with any trials of other spin states, by r²SCAN+rVV10, HSE06+D3(BJ) (2 atoms): 380 s on 8 vCPUs (AMD EPYC).", "single points in VASP, with any trials of other spin states, by r²SCAN+rVV10 (2 atoms): 155 s on 8 vCPUs (AMD EPYC)."]}